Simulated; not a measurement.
{"formula": "Sr2AuN", "space_group": "R-3m", "property": "effective masses", "method": {"name": "r²SCAN without spin–orbit coupling or phonons, as the bare bands' conductivity masses, averaged over each edge's carriers at 300 K", "program": "The DFT code and BoltzTraP2 26.3.1", "known_error": "We have no test on bands as narrow as its holes', whose masses depend strongly on the functional, and whose real carriers often hop as small polarons, while in our tests the electrons' masses of 12 semiconductors were 8% off HSE06's."}, "notes": ["A carrier's mass is the harmonic mean over directions.", "The distance to the next band is the least at one k-point, among the states within 0.1 eV of the edge.", "Spin–orbit coupling on its heavy atoms can change the masses markedly.", "Coordinates of k are in the reciprocal axes of the conventional cell.", "The remaining notes are on the crystal's structure and ground state.", "With spin–orbit coupling a gap in r²SCAN is usually too narrow, so it needn't be nearer the real one than the gap without."], "caution": "The crystal's structure or ground state is in some doubt; see the notes after the results.", "values": {"electron_mass_mₑ": 0.26, "electron_masses_by_direction_mₑ": {"in the ab plane": 0.21, "along c": 0.5}, "electron_density_of_states_mass_mₑ": 0.69, "effective_density_of_conduction_states_at_300_K_per_cm3": 1.4e+19, "conduction_bottom_at": "zone-boundary point k = (0.5, 0, 0.5)", "distance_to_the_next_conduction_band_eV": 1.41, "hole_mass_mₑ": 10, "hole_masses_by_direction_mₑ": {"in the ab plane": 8.4, "along c": 19}, "hole_density_of_states_mass_mₑ": 24, "effective_density_of_valence_states_at_300_K_per_cm3": 3e+21, "valence_top_at": "zone-boundary point k = (0.5, 0, 0.5)", "distance_to_the_next_valence_band_eV": 0.0}, "structure": {"cell": {"a": 3.877, "c": 22.318}, "sites": [["Sr", "6c", 0, 0, 0.2273], ["Au", "3a", 0, 0, 0], ["N", "3b", 0, 0, 0.5]], "relaxed_in": "r²SCAN", "starting_structure": "a calculated one from the Alexandria database"}, "ground_state": {"method": "r²SCAN", "program": "dft", "energy_above_hull_meV_per_atom": 8, "magnetic_order": "none"}, "notes_on_the_results": {"notes": ["The remaining notes are on the crystal's structure and ground state.", "Another structure of this formula, a measured one (COD 1510242) in space group Cmcm, lies 5 meV per atom below the crystal.", "At its size, the gap in r²SCAN is typically 20 to 40% too narrow, by our tests, and can be under half the real one."]}, "run_times": {"this_property": ["r²SCAN single point with band energies, 6 runs (4 atoms, 256 k-points): from 7 s (bands at 66 k-points) to 12 s (bands at 320 k-points) on 4 vCPUs (AMD EPYC), summing to 57 s.", "BoltzTraP2, band interpolation and Boltzmann transport (4 atoms, 4 bands, 755 irreducible k-points): 48 s on 4 vCPUs (AMD EPYC).", "Together these used 7.0 vCPU-minutes."]}}